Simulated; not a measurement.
{"formula": "Cu2HfTe2S", "space_group": "C2/m", "property": "self-trapping of a carrier as a small polaron", "of": {"carrier": "hole"}, "method": {"name": "r²SCAN supercell at one k-point, searched from several distortions in PBEsol, with the carrier's self-interaction avoided by taking its energy from an orbital of the distorted, neutral cell and its forces from a run with a twentieth of it", "program": "VASP 6.6.1, with our DFT code for the permittivities", "known_error": "In 34 cases in oxides and halides, of which only three were free holes, it agreed with measurement on whether a carrier traps itself."}, "notes": ["Only a few of the crystal's bonds and sites were distorted, so a trap elsewhere isn't ruled out.", "The values leave out spin–orbit coupling.", "The remaining notes are on the crystal's structure and ground state.", "r²SCAN puts Cu's and Ag's filled d levels too high, so such a compound's gap is typically 0.6 to 1.1 eV too narrow, and can close."], "structure": {"cell": {"a": 20.422, "b": 3.977, "c": 7.238, "beta": 103.85}, "sites": [["Cu", "4i", 0.0536, 0, 0.1445], ["Cu", "4i", 0.2872, 0, 0.5806], ["Hf", "4i", 0.3565, 0, 0.9692], ["Te", "4i", 0.0689, 0, 0.7899], ["Te", "4i", 0.2511, 0, 0.2164], ["S", "4i", 0.403, 0, 0.6972]], "relaxed_in": "r²SCAN", "starting_structure": "a calculated one from the Open Quantum Materials Database"}, "values": {"trapping_energy_eV": 0.0}, "ground_state": {"method": "r²SCAN", "program": "our DFT code", "energy_above_hull_meV_per_atom": 53, "magnetic_order": "none"}, "notes_on_the_results": {"notes": ["The supercell has 48 atoms, and its images lie 10.8 Å apart. In that cell, at one mean-value k-point, away from Γ, VASP relaxed seven starting distortions with PBEsol, in which none bound the hole, and then the likeliest of them with r²SCAN. In r²SCAN, at that k-point, the undistorted cell's highest filled orbital is 43% on Cu, 42% on Te, 9% on S and 6% on Hf, counting only what lies within spheres about the atoms.", "No self-trapped hole was found. From the likeliest starting structure it spread too far to count as localised in both functionals, even when the forces that it exerts on the atoms were artificially increased. So the trapping energy is given as 0. A large polaron, wider than the cell, isn't ruled out.", "A starting distortion around a single atom was calculated for Cu, Te and S, and for no other element. A lower state may have been missed, since the starting structures covered one of the two sites of Te."]}, "run_times": {"this_property": ["Our DFT code, r²SCAN single point, 2 runs (12 atoms): 11 s (36 k-points) and 32 s (150 k-points) on 4 vCPUs (Intel Xeon).", "Our DFT code, r²SCAN single point with band energies, 2 runs (12 atoms, 96 k-points): 9 s (bands at 31 k-points) and 17 s (bands at 138 k-points) on 16 vCPUs (Intel Xeon).", "Our DFT code, r²SCAN single point with band energies, 3 runs (12 atoms, 96 k-points): from 24 s (bands at 13 k-points) to 30 s (bands at 26 k-points) on 4 vCPUs (Intel Xeon), summing to 78 s.", "Our DFT code, r²SCAN DFPT permittivity and Born charges with their ground state (12 atoms, 36 k-points): 6.4 min on 16 vCPUs (Intel Xeon).", "Our DFT code, r²SCAN DFPT Γ-point phonons with their ground state (12 atoms, 36 k-points): 25 min on 16 vCPUs (Intel Xeon)."]}}